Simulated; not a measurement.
{"formula": "CeHf3O8", "space_group": "P-1", "property": "point defect", "of": {"defect": "Ce vacancy"}, "method": {"name": "HSE06 supercell at one k-point, with the atoms held where r²SCAN left them after a search in PBEsol, and corrected for its size", "program": "VASP 6.6.1, with our DFT code for the band gap and the permittivities, and pydefect 0.10.1 for the correction", "known_error": "This sort of defect wasn't checked systematically, but donors' levels deeper than 0.1 eV were 0.3 eV from measured ones on average, and anion vacancies' 0.5 eV."}, "notes": ["Charges from +4 to −4 were calculated, in a supercell of 96 atoms whose images lie 10.9 Å apart. There, at one mean-value k-point, away from Γ, VASP relaxed 94 defect structures with PBEsol, and then, with r²SCAN, the best at each charge that the defect held. A relaxation stops, often at its first step in the second functional, once it is predicted to gain under 4 meV more in the first or 8 meV in the second, and that gain is counted. One that runs out of steps may have up to 50 meV left. The size correction (after Kumagai and Oba) uses a static permittivity of 20 to 31 by axis.", "The remaining notes are on the crystal's structure and ground state.", "The gap in r²SCAN is typically 20 to 30% too narrow, by our tests."], "caution": "Some of these results are doubtful; see the notes after them.", "structure": {"cell": {"a": 5.239, "b": 5.429, "c": 10.404, "alpha": 89.47, "beta": 88.98, "gamma": 82.34}, "sites": [["Ce", "2i", 0.2369, 0.2131, 0.2633], ["Hf", "2i", 0.2225, 0.7101, 0.4822], ["Hf", "2i", 0.2289, 0.2222, 0.7698], ["Hf", "2i", 0.2333, 0.7095, 0.9865], ["O", "2i", 0.0119, 0.4838, 0.1216], ["O", "2i", 0.0455, 0.9601, 0.1212], ["O", "2i", 0.0505, 0.465, 0.6238], ["O", "2i", 0.065, 0.9808, 0.6203], ["O", "2i", 0.4281, 0.9067, 0.8629], ["O", "2i", 0.4434, 0.8539, 0.3464], ["O", "2i", 0.4483, 0.3687, 0.4094], ["O", "2i", 0.4683, 0.3985, 0.8906]], "relaxed_in": "r²SCAN", "starting_structure": "an ordered model of a disordered alloy, made by putting other elements into a structure from the Materials Project or the Crystallography Open Database and relaxing it with the learned potential PET-OMat"}, "values": {"stable_charges": null, "transition_levels": null}, "ground_state": {"method": "r²SCAN", "program": "our DFT code", "energy_above_hull_meV_per_atom": 62, "magnetic_order": "none"}, "notes_on_the_results": {"notes": ["VASP then ran HSE06 on nine of the defect's structures and on the perfect cell, with the atoms held. Those are the states that were stable in r²SCAN or might become so, and the hybrid hasn't tested any other charge. The valence-band top is the perfect cell's highest level, moved by r²SCAN's step from its k-point to the true top, and the gap of 3.9 eV is HSE06's by our DFT code. These values leave out spin–orbit coupling, which narrows the ground state's gap by 0.09 eV.", "Its levels in HSE06 aren't settled, since not every run finished soundly.", "Counting from the valence-band top, the study from r²SCAN's energies, in the same gap, has (+4/+3) at 0.23 eV; (+3/+1) at 0.99 eV; (+1/0) at 1.15 eV; (0/−1) at 1.48 eV; (−1/−4) at 1.97 eV. Not all of that study's levels are settled.", "These further numbers aren't settled. By HSE06's own states, at +3, +2, +1, 0, −1, −2, −3 and −4, (+3/+1) lies 1.11 eV above the valence-band top, (+1/0) lies 1.15 eV above the valence-band top, (0/−1) lies 1.70 eV above the valence-band top and (−1/−4) lies 1.84 eV below the conduction-band bottom."]}, "run_times": {"this_property": ["Our DFT code, r²SCAN single point (24 atoms, 40 k-points): 22 s on 4 vCPUs (AMD EPYC 9R45).", "Our DFT code, HSE06 single point with band energies (24 atoms, 50 k-points, bands at 3 k-points): 9.1 min on 16 vCPUs (AMD EPYC).", "Our DFT code, r²SCAN single point with band energies (24 atoms, 64 k-points, bands at 4 k-points): 18 s on 16 vCPUs (AMD EPYC).", "Our DFT code, r²SCAN DFPT Γ-point phonons, permittivity and Born charges with their ground state (24 atoms, 50 k-points, 72-point k-mesh for the field's response in a reduced basis): 28 min on 16 vCPUs (AMD EPYC).", "pydefect, finite-size charge corrections, 91 runs: 2 to 4 s each on 4 vCPUs, summing to 3.4 min.", "Its runs, timed or not, include those on the perfect crystal, and the semilocal search for the defect's structures."]}}